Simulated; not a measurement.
{"formula": "LaGa(PO4)2", "space_group": "P-3", "property": "effective masses", "method": {"name": "r²SCAN without spin–orbit coupling or phonons, as the bare bands' conductivity masses, averaged over each edge's carriers at 300 K", "program": "The DFT code and BoltzTraP2 26.3.1"}, "notes": ["A carrier's mass is the harmonic mean over directions.", "The distance to the next band is the least at one k-point, among the states within 0.1 eV of the edge.", "Values are capped at 50 mₑ. A heavier mass is only rough, and the interpolation's noise can make it far too light.", "Coordinates of k are in the reciprocal axes of the conventional cell.", "The remaining notes are on the crystal's structure and ground state.", "The gap in r²SCAN is typically 20 to 30% too narrow, by our tests."], "caution": "Some of these results are doubtful; see the notes after them.", "values": {"electron_mass_mₑ": "over 50", "electron_masses_by_direction_mₑ": {"in the ab plane": "over 50", "along c": "over 50"}, "electron_density_of_states_mass_mₑ": "over 50", "conduction_bottom_at": "near k = (0.67, −0.33, 0.32)", "distance_to_the_next_conduction_band_eV": 0.01, "hole_mass_mₑ": 2.4, "hole_masses_by_direction_mₑ": {"in the ab plane": 2.5, "along c": 2.3}, "hole_density_of_states_mass_mₑ": 4.4, "effective_density_of_valence_states_at_300_K_per_cm3": 2.3e+20, "valence_top_at": "A", "distance_to_the_next_valence_band_eV": 0.0}, "structure": {"cell": {"a": 4.87, "c": 6.907}, "sites": [["La", "1a", 0, 0, 0], ["Ga", "1b", 0, 0, 0.5], ["P", "2d", "1/3", "2/3", 0.255], ["O", "2d", "1/3", "2/3", 0.0326], ["O", "6g", 0.0729, 0.3366, 0.3197]], "relaxed_in": "r²SCAN", "starting_structure": "a calculated one from the Alexandria database"}, "ground_state": {"method": "r²SCAN", "program": "dft", "energy_above_hull_meV_per_atom": 40, "magnetic_order": "none"}, "notes_on_the_results": {"notes": ["Electrons, whose edge lies at a point near k = (0.67, −0.33, 0.32): 260 mₑ in the ab plane and 1300 along c, with a harmonic mean of 350. Their density-of-states mass, with all bands and valleys, is 69 mₑ. At the edge's own wavevector, the next band lies 0.04 eV higher. Among the states within 0.1 eV of the edge, that vertical distance falls to about 0.01 eV.", "Two bands meet at the valence top, to within 5 meV.", "HSE06 puts the conduction bottom at Γ, so the electrons' masses may differ from these."], "on_the_method": {"known_error": "We have no test on bands as narrow as its electrons', whose masses depend strongly on the functional, and whose real carriers often hop as small polarons, while in our tests the holes' masses of nine semiconductors were 13% off HSE06's."}}, "run_times": {"this_property": ["r²SCAN single point with band energies, 3 runs (12 atoms, 81 k-points): from 4 s (bands at 14 k-points) to 12 s (bands at 68 k-points) on 4 vCPUs (AMD EPYC), summing to 23 s.", "r²SCAN single point with band energies, 4 runs (12 atoms, 81 k-points): from 6 s (bands at 259 k-points) to 10 s (bands at 320 k-points) on 16 vCPUs (AMD EPYC), summing to 33 s.", "BoltzTraP2, band interpolation and Boltzmann transport (12 atoms, 11 bands, 601 irreducible k-points): 48 s on 4 vCPUs (AMD EPYC).", "Together these used 14 vCPU-minutes."]}}